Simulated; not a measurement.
{"formula": "CsPdRu2O8", "space_group": "C2/m", "property": "Bader charges", "method": {"name": "r²SCAN, with Bader's analysis of the density", "program": "our DFT code", "known_error": "In our tests on over 100 crystals, our DFT code's and VASP's mean charges of an element differed by 0.01 e in the median, and by about 0.3 e at most, in perchlorates, where our DFT code's match a calculation with all the electrons."}, "notes": ["A Bader charge is not an oxidation state: in a salt it's usually smaller, and in an alloy it also counts how the atoms share the space.", "Our own script averages the atoms' charges, and gives any maximum of the density on a bond between two like atoms of a non-metal or metalloid to those atoms.", "The remaining notes are on the crystal's structure and ground state.", "r²SCAN can choose the wrong magnetic order, or give one to a crystal that really has none."], "caution": "The crystal's structure or ground state is in some doubt; see the notes after the results.", "structure": {"cell": {"a": 8.215, "b": 5.928, "c": 8.523, "beta": 102.54}, "sites": [["Cs", "2a", 0, 0, 0], ["Pd", "2c", 0, 0, 0.5], ["Ru", "4i", 0.4078, 0, 0.696], ["O", "4i", 0.247, 0, 0.516], ["O", "4i", 0.3265, 0, 0.8664], ["O", "8j", 0.0236, 0.254, 0.6821]], "relaxed_in": "r²SCAN", "starting_structure": "a calculated one from the Alexandria database"}, "values": {"mean_charges_e": {"Cs": 0.92, "Pd": 1.3, "Ru": 2.12, "O": -0.81}, "mean_basin_volumes_Å3": {"Cs": 36.0, "Pd": 12.7, "Ru": 12.7, "O": 15.7}}, "ground_state": {"method": "r²SCAN", "program": "our DFT code", "energy_above_hull_meV_per_atom": 87, "magnetic_order": "antiferromagnetic"}, "notes_on_the_results": {"notes": ["The remaining notes are on the crystal's structure and ground state.", "Without a U, the gap in r²SCAN of a compound with moments on an open d shell can be several times too narrow.", "The ground state leaves out spin–orbit coupling, which is strong on Ru, and can change or remove the moments, and with them the order and any gap."]}, "run_times": {"this_property": ["Our DFT code, r²SCAN single point with Bader charges (24 atoms, 100 k-points, spin-polarised): 65 s on 16 vCPUs (Intel Xeon)."]}}